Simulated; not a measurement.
{"formula": "Sc3N2S", "space_group": "P6_3/mmc", "property": "relaxed structure and formation energy", "method": {"name": "r²SCAN", "program": "dft", "known_error": "On compounds other than oxides and halides in our tests, it missed measured formation enthalpies by 0.06 eV per atom and volumes by 1.6% on average. Its competing phases and elements may have used any of our builds. Put on one zero, their energies agreed within 0.13 meV per atom in nine of ten, but about one magnetic run in fifty ended in another state."}, "notes": ["A learned potential took the relaxation's first steps, and DFT finished it. No distortion of lower symmetry was looked for, except any that an order of spins or orbitals brings, so the crystal may be unstable against one.", "The hull is built from a list of measured and predicted phases of these elements, in the same method. Most of those were relaxed by a learned potential and then loosely by DFT, which in a few left the potential's cell as it was.", "In our tests the cohesive energies of 22 transition metals missed by 0.4 eV per atom on average, and a compound carries its elements' errors in proportion.", "The states at the Fermi level are averaged over about 0.1 eV.", "A label such as Sc1 counts that element's sites, in the structure's order.", "The formation energy is relative to hcp Sc (ferromagnetic in r²SCAN, unlike the real metal; the moments lower that metal by about 40 meV per Sc atom), N₂ molecules and orthorhombic S₈.", "Our list of phases has no other structure of this formula, so none was compared."], "structure": {"cell": {"a": 3.302, "c": 16.915}, "sites": [["Sc", "2a", 0, 0, 0], ["Sc", "4f", "1/3", "2/3", 0.1447], ["N", "4f", "1/3", "2/3", 0.5784], ["S", "2b", 0, 0, 0.25]], "relaxed_in": "r²SCAN", "before_relaxation": {"source": "a calculated one from the Open Quantum Materials Database", "space_group": "P6_3/mmc", "cell": {"a": 3.281, "c": 17.007}, "sites": [["Sc", "2a", 0, 0, 0], ["Sc", "4f", "1/3", "2/3", 0.1447], ["N", "4f", "1/3", "2/3", 0.5781], ["S", "2b", 0, 0, 0.25]]}}, "values": {"formation_energy_eV_per_atom": -2.14, "energy_above_hull_meV_per_atom": 21, "cohesive_energy_eV_per_atom": 6.24, "band_gap_eV": 0.0, "states_at_fermi_level_per_eV_per_atom": 0.21, "unenhanced_sommerfeld_coefficient_mJ_per_K2_per_mol_of_atoms": 0.5, "density_g_per_cm3": 4.05, "volume_Å3_per_atom": 13.31, "magnetic_order": "none", "dimensions_of_bonding": 3, "is_polar": false, "nearest_neighbours_Å": {"Sc–N": 2.21, "Sc–S": 2.61}, "neighbours": {"Sc1": "6 N at 2.32 Å and 12 Sc (6 at 3.10 and 6 at 3.30 Å) [ScN₆ octahedron]", "Sc2": "3 N at 2.21 Å, 3 S at 2.61 Å and 10 Sc (3 at 3.10, 6 at 3.30 and 1 at 3.56 Å) [ScN₃S₃ octahedron, angles 78 to 97°]", "N": "6 Sc (3 at 2.21 and 3 at 2.32 Å)", "S": "6 Sc at 2.61 Å"}, "lowest_mixture_of_other_formulas": [{"formula": "ScN", "space_group": "Fm-3m", "share_of_atoms": 0.667, "formation_energy_eV_per_atom": -2.18, "structure_is_from": "the Materials Project"}, {"formula": "ScS", "space_group": "P6_3/mmc", "share_of_atoms": 0.333, "formation_energy_eV_per_atom": -2.123, "structure_is_by_analogy": true}], "energy_above_that_mixture_meV_per_atom": 21}, "notes_on_the_results": {"notes": ["Through its 6 N, Sc1 shares edges with 12 Sc, and corners with 6 Sc (Sc–N–Sc 176°). Through its 3 N and 3 S, Sc2 shares a face with 1 Sc, edges with 9 Sc, and corners with 9 Sc (Sc–N/S–Sc 137 to 176°).", "The relaxed crystal is itself among the listed phases, one from OQMD.", "No lower state came from starting with parallel spins."]}, "run_times": {"relaxation_and_ground_state": ["The learned potential PET-MAD, first guess at the structure, which DFT may not use (12 atoms): 12 s on 4 vCPUs (AMD EPYC).", "r²SCAN single point, 5 runs (12 atoms): from 10 s (363 k-points, light settings) to 17 s (98 k-points, spin-polarised) on 4 vCPUs (AMD EPYC), summing to 68 s.", "r²SCAN relaxation (12 atoms, 363 k-points, 5 steps): 7 s on 16 vCPUs (AMD EPYC).", "r²SCAN single point with band energies (12 atoms, 432 k-points, bands at 138 k-points): 8 s on 16 vCPUs (AMD EPYC).", "Together these used 9.3 vCPU-minutes."]}}